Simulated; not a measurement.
{"kind": "a ferroelectric domain wall in a random alloy", "material": "Hf₀.₉₄₄Si₀.₀₅₆O₂", "phase": "the polar orthorhombic phase (Pca2₁), with its long axis a, its polar and spacer layers of oxygen stacked along b, and its polar axis c. Its non-polar parent is taken as the cubic fluorite", "condition": "on its own relaxed lattice", "wall": "180° wall on (010), with the tetragonal pattern kept and the polar layers in register", "domains": "B is A under the operation (−a,b,−c) about a cation's site of the cubic fluorite. The tetragonal pattern is the oxygen columns' alternating shift along a.", "route": "As the wall moves, each oxygen stays within its own tetrahedron of cations.", "method": "Plane-wave PAW DFT at 0 K, with no applied field and no zero-point energy, in the DFT code, whose builds are named with the runs below. The main method is r²SCAN+rVV10, on whose forces the structures were relaxed. The periodic cell has 216 sites and two walls, and is 45 Å long. It holds one random arrangement (number 1), with the guests spread evenly over the planes, and its lattice is the single domain's, relaxed in the host's shape. The wall's energy is the mean of four walls, from two cells in which the domains have changed places, so that the alloy's local preference for either domain cancels. One wall was then put at four places, 5.0 Å apart, which climbing elastic bands join. The learned potential PET-MAD proposed starts and steps. It relaxed 6 shaken copies of each single domain, 11 of each place of the wall and several starting paths for each band, and DFT tried the lowest. A copy of a single domain in which a row had reversed wasn't counted, though in a rich alloy one can be lower. The values in r²SCAN, PBEsol, LDA and HSE06 are single points on the main method's structures, stretched as each one's lattice of the pure host is, which tend to agree better than separate relaxations would. At this wall the LDA can favour the form halfway through a step, where it usually has no point. So its barriers, which count from a band's ends, can lie far under its highest climbs, as they did by 21 to 69% in three alloys that are rich in Zr. In a rich alloy the pure host's stretch leaves the other methods under stress. The DFT code's energies are on a shifted 2×2×1 k-mesh, at a cutoff of 540 eV (510 in HSE06). Its search for lower electronic states was on for each of those points, which were closed shells, without spin. A band has a well, so the mean is of the highest climbs between images, which only the main method has.", "numerical_checks": "One arrangement in a small cell is only a sample. Along one series of AlScN the wall's energy strayed from a smooth trend by up to about 20%. Barriers hold only for the cell that is named, since in AlN eight lone defects' effects on one changed by 100% of their mean size, on average, in a cell of twice the area.", "series": ["The 180° wall on (010), with the tetragonal pattern kept and the polar layers in register, moving so that each oxygen stays within its own tetrahedron of cations, in HfO₂ alloyed with Si, in arrangement 1, changing the share of its Hf that is replaced", "The 180° wall on (010), with the tetragonal pattern kept and the polar layers in register, moving so that each oxygen stays within its own tetrahedron of cations, in HfO₂ with about 6% of its Hf replaced, in arrangement 1, changing the guests"], "lab_check": "No measured wall energy, barrier or binding energy was found for HfO₂ or ZrO₂, so these values are unchecked. Of the first twelve 180° walls calculated in Hf₀.₅Zr₀.₅O₂, the main method's lowest is the one that is locally Pbca, which is the one that has been imaged (PMC8814215). That is a weak test, since earlier calculations agree. A preprint's line scans find more La at two of HfO₂'s walls than in the domains (arXiv:2603.15041), and our mark, set beforehand, was that La paired with a vacancy binds by over 0.05 eV at more than half of the walls. It does so at four of the six that were calculated, one of them by only 0.07 eV, and the other two give no binding, since the vacancy hops. That too is weak, as it tests only a sign, and our rule for telling a hop was settled after those runs.", "doubts": ["Some of these results are doubtful; see the notes after them."], "wall_energy_mJ_per_m2": {"r²SCAN+rVV10": 134, "r²SCAN": 125, "PBEsol": 152, "LDA": 162, "HSE06": 118}, "mean_barrier_of_the_three_steps_in_both_directions_mJ_per_m2": {"r²SCAN+rVV10": 73}, "agreement": "The methods agree on the sign of the wall's energy, and span 27% of the largest value. Only r²SCAN+rVV10 gave the mean barrier to one step of the wall.", "frame": "The wall lies in the xy plane, with the domain A above it and B below, and a step moves it upwards, so that B grows. From the non-polar parent, A's cations are shifted against its anions towards +x, and B's towards −x, and at a 90° wall both towards +z as well. A row is a line of atoms along x.", "steps": [{"band": 1, "cations_beside_the_oxygens_that_move": {"Hf": 15, "Si": 1}, "barrier_upwards_and_downwards_eV": {"r²SCAN+rVV10": [0.146, 0.277], "r²SCAN": [0.105, 0.229], "PBEsol": [0.214, 0.194], "LDA": [0.249, 0.273], "HSE06": [0.103, 0.236]}}, {"band": 2, "cations_beside_the_oxygens_that_move": {"Hf": 15, "Si": 1}, "top_over_its_first_and_last_end_eV": {"r²SCAN+rVV10": [0.264, 0.106], "r²SCAN": [0.206, 0.065], "PBEsol": [0.212, 0.193], "LDA": [0.305, 0.23], "HSE06": [0.221, 0.071]}, "highest_climb_between_its_images_upwards_and_downwards_eV": {"r²SCAN+rVV10": [0.31, 0.11]}}, {"band": 3, "cations_beside_the_oxygens_that_move": {"Hf": 15, "Si": 1}, "barrier_upwards_and_downwards_eV": {"r²SCAN+rVV10": [0.129, 0.484], "r²SCAN": [0.095, 0.458], "PBEsol": [0.193, 0.37], "LDA": [0.22, 0.417], "HSE06": [0.094, 0.468]}}], "in_r²SCAN+rVV10": {"lattice_Å": {"a": 5.27, "b": 4.989, "c": 5.025}, "shift_between_the_domains_as_a_share_of_the_pure_host's": 0.873, "wall's_area_in_the_cell_Å2": 53.0, "pure_host's_wall_energy_mJ_per_m2": 420, "bonds_and_charges": {"about": "An ion's neighbours are the counter-ions within 1.27 times the mean of its three shortest bonds.", "in_a_single_domain": {"O": {"least_and_most_Bader_charge": [-1.54, -1.3]}, "Hf": {"ions_by_number_of_neighbours": {"6": 8, "7": 60}, "shortest_mean_longest_bond_Å": [1.967, 2.142, 2.446], "least_and_most_Bader_charge": [2.71, 2.74]}, "Si": {"ions_by_number_of_neighbours": {"5": 4}, "shortest_mean_longest_bond_Å": [1.713, 1.791, 1.897], "least_and_most_Bader_charge": [3.29, 3.3]}}, "within_2.9_Å_of_the_walls": {"O": {"least_and_most_Bader_charge": [-1.56, -1.32]}, "Hf": {"ions_by_number_of_neighbours": {"6": 3, "7": 4, "8": 9}, "shortest_mean_longest_bond_Å": [1.989, 2.195, 2.546], "least_and_most_Bader_charge": [2.71, 2.77]}}}}, "gap_on_the_k-mesh,_which_misses_Γ,_in_a_single_domain_and_with_the_walls_eV": {"r²SCAN+rVV10": [4.98, 5.0], "HSE06": [6.11, 6.14]}, "structure_in_r²SCAN+rVV10": {"about": "The atoms within 2.9 Å of the plane where the domains were joined, in Å.", "cell": [[5.025, 5.27, 0.0], [-5.025, 5.27, 0.0], [0.096, -0.344, 45.082]], "atoms": ["O 1.191 1.629 -2.527", "O -1.250 6.316 -2.619", "O 1.341 4.339 -2.333", "O 3.806 3.660 -2.406", "O 1.233 6.933 -2.418", "O -1.258 1.026 -2.627", "O -3.835 4.276 -2.623", "O -1.266 3.685 -2.572", "Hf -0.055 -0.020 -1.243", "Hf 2.411 2.685 -1.312", "Hf -0.019 5.379 -1.234", "Hf -2.484 2.689 -1.254", "O 1.168 1.054 0.115", "O -1.264 6.938 -0.176", "O 1.276 3.653 0.072", "O 3.796 4.283 0.172", "O 1.183 6.332 0.120", "O -1.270 1.616 -0.052", "O -3.817 3.672 -0.073", "O -1.278 4.239 -0.066", "Hf -0.003 2.644 1.292", "Hf -2.606 5.136 1.200", "Hf -0.162 7.918 1.256", "Hf 2.398 5.226 1.320", "O 1.298 1.762 2.859", "O -1.240 6.218 2.213", "O 0.884 4.350 2.364", "O 3.336 3.483 2.628", "O 1.155 6.936 2.614", "O -1.278 0.986 2.557", "O -4.101 4.341 2.372", "O -1.550 3.567 2.364"]}, "notes_on_the_results": {"doubts": ["As those two cells relaxed, 2 of their 36 rows moved by over a third of a reversal, so the walls aren't all flat.", "Band 2 passes a form that lies at least 48 meV below both its ends (15% of its height), which the values leave out."]}, "run_times": ["r²SCAN+rVV10 relaxation of the unit cell, with starts or steps proposed by the learned potential PET-MAD, and its Berry phases (12 atoms): 73 s on 8 vCPUs (AMD EPYC).", "r²SCAN+rVV10 relaxations and elastic bands of a clean wall in the DFT code, with starts or steps proposed by the learned potential PET-MAD (108 atoms): 2,751 s on 8 vCPUs (AMD EPYC).", "r²SCAN+rVV10 single points, with a search for lower electronic states (108 atoms): 905 s on 8 vCPUs (AMD EPYC).", "r²SCAN+rVV10 relaxations of the alloy's two single domains, in the DFT code, with starts or steps proposed by the learned potential PET-MAD (216 atoms): 1,011 s on 16 vCPUs (AMD EPYC).", "r²SCAN+rVV10 relaxations of the alloy with the wall at one place, in the DFT code, with starts or steps proposed by the learned potential PET-MAD, 5 runs (216 atoms): 298 to 428 s each on 16 vCPUs (AMD EPYC).", "r²SCAN+rVV10 elastic bands of one step of the wall, in the DFT code, with starts or steps proposed by the learned potential PET-MAD, 3 runs (216 atoms): 2,452 to 7,413 s each on 16 vCPUs (AMD EPYC, Intel Xeon).", "r²SCAN+rVV10 single points, with a search for lower electronic states (216 atoms): 3,887 s on 16 vCPUs (Intel Xeon).", "r²SCAN relaxation of the unit cell, with starts or steps proposed by the learned potential PET-MAD, and its Berry phases (12 atoms): 61 s on 8 vCPUs (AMD EPYC).", "r²SCAN single points, with a search for lower electronic states (216 atoms): 2,718 s on 16 vCPUs (AMD EPYC).", "PBEsol relaxation of the unit cell, with starts or steps proposed by the learned potential PET-MAD, and its Berry phases (12 atoms): 63 s on 8 vCPUs (AMD EPYC).", "PBEsol single points, with a search for lower electronic states (216 atoms): 922 s on 16 vCPUs (AMD EPYC).", "LDA relaxation of the unit cell, with starts or steps proposed by the learned potential PET-MAD, and its Berry phases (12 atoms): 55 s on 8 vCPUs (AMD EPYC).", "LDA single points, with a search for lower electronic states (216 atoms): 930 s on 16 vCPUs (AMD EPYC).", "HSE06 relaxation of the unit cell, with starts or steps proposed by the learned potential PET-MAD (12 atoms): 63 s on 8 vCPUs (AMD EPYC).", "HSE06 single points, with a search for lower electronic states (216 atoms): 321 s on one H200."]}